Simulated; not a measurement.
{"material": "amorphous SiO₂/largely crystalline HfO₂ with an oxide layer of 75% Zr and 25% Gd", "family": "dipole layers between amorphous silica and largely crystalline hafnia", "design": {"dopant": "Gd", "codopant": "Zr", "share": 75}, "added_cations_1e14_per_cm2": {"Gd": 1.81, "Zr": 5.44}, "method": "Learned potentials made this structure. NEP89 quenched the two films, and PET-MAD relaxed them, and then, with every mass set to 25 u, melted the middle of the stack at 5000 K, held it at 3200 K for 4.5 ps, cooled it to 1400 K in 9 ps and then to 100 K, and relaxed it. r²SCAN in VASP at 420 eV (PAW, Γ point, dipole correction) then relaxed it for up to 12 steps, towards 0.12 eV/Å. Atoms tagged 0 stayed where the potentials put them, and those tagged 2 moved as one body. A threshold shift is the vacuum step of a blank, which is the same stack with a layer of HfO₂, less this stack's. The learned potential is poor for open 4f shells, so it melted Y in place of Gd, and only the DFT relaxation tells the two apart. There Gd is trivalent, with its 4f electrons held in the core, so their levels are left out of the gap. Our DFT code has no PAW file of Eu, Gd or Yb with 4f in the core, so VASP calculated these cells. The undoped ones are our DFT code's.", "check_against_measurements": "This method missed its check: for six elements, differences between mean shifts were 0.32 V off, where 0.25 was allowed and predicting no change gives 0.44. That supports a large change's direction, and not its size. The other quantities are unchecked. Measured with Gd alone, in other stacks: about −0.35 V from a cap of unknown dose, though +0.11 V without the gate's silicon overlayer (Caraveo-Frescas et al., Applied Physics Letters, 2012). No measured shift was compared for Zr.", "limits": "There is no silicon channel, gate metal or fixed charge, and the layer was put at the interface by hand. The potentials have no explicit long-range electrostatics. PET-MAD's energies favour large dipoles more than r²SCAN's do, so it probably exaggerates differences between layers. The slab's free faces can set its gap. The melt's height is fixed by an assumed volume for each oxide, which the added thickness mostly repeats.", "note": "This is one small glass. Its step scatters from glass to glass by 0.6 to 1.2 V, depending on the layer, so only the mean of many is a prediction. A state's shares are of its weight inside VASP's PAW spheres, and another division would give other shares.", "zero_of_the_shifts": "The blank only adds HfO₂ to HfO₂, which should shift nothing, yet its vacuum step lies 0.26 ± 0.05 V from that of the stack with no layer, for an unknown cause. So the zero of these shifts is unsure by about that much, and those from the blank were mostly more negative than the measured ones. This layer's mean shift is negative from the blank and positive from the stack with no layer, so the calculation doesn't show which way it moves a threshold.", "threshold_shift_of_all_cells_V": {"mean": -0.094, "standard_error": 0.072, "cells": 128, "mean_from_the_stack_with_no_layer": 0.171}, "r2SCAN": {"vacuum_step_hafnia_less_silica_eV": -1.372, "slab_gap_eV": 3.532, "highest_filled_state_shares": {"Si": 0.0, "O": 0.94, "Hf": 0.06, "Zr": 0.0, "Gd": 0.0}, "lowest_empty_state_shares": {"Si": 0.0, "O": 0.26, "Hf": 0.74, "Zr": 0.0, "Gd": 0.0}, "threshold_shift_V": -0.423, "largest_force_left_eV_per_angstrom": 0.142, "dopants": {"Gd": {"effective_coordination_number": 5.03, "oxygen_bond_angstrom": 2.278, "share_of_its_oxygens_on_Si": 0.27, "share_of_its_oxygens_on_Hf": 0.73}, "Zr": {"effective_coordination_number": 5.13, "oxygen_bond_angstrom": 2.077, "share_of_its_oxygens_on_Si": 0.4, "share_of_its_oxygens_on_Hf": 0.56}}, "Si_O_Si_bridges": 40, "oxygens_on_one_Si": 16, "O_O_bonds": 0}, "structure_from_the_learned_potentials": {"cell_angstrom": [10.5, 10.5, 29.0], "elements": "Si O O Si O O Si O O O O O O O O O O O Si Si O Si O O O O Si Si O O Si O O Si Si O Si O Si Si O O O O Si Si O O O O O O O Si Si O O O Si Si Si O O Si O O O Si O O O Si O O O O Hf O O O O Hf O O O O Hf O O O O O O Hf O Hf O O Hf O O O O Hf Hf Hf Hf Hf O Hf Hf Hf Hf O Hf Hf Hf O Hf O O O O Hf O Hf O O O O O O O O O O Hf O O Hf O Hf O O O O Zr O O Zr Zr O O O Gd O O Zr O O Zr O O Zr O O Gd", "tags": "00100110100011011001000010011011101100100111100001101101110010010111010111121121111211222212122221221222112121112122112211122111221212221122211211111111111111111111111", "positions_angstrom": [[9.808, 4.388, 5.946], [6.827, 3.411, 7.739], [9.606, 6.856, 11.962], [0.954, 9.727, 6.393], [6.502, 7.398, 5.397], [4.998, 6.848, 9.765], [3.055, 4.53, 9.182], [2.878, 5.903, 8.301], [8.472, 7.495, 9.748], [0.759, 0.532, 5.407], [5.803, 4.938, 5.949], [9.678, 7.114, 7.401], [5.901, 6.044, 12.144], [2.636, 2.051, 11.56], [9.866, 4.404, 7.56], [2.984, 8.274, 9.244], [9.439, 9.885, 11.985], [4.779, 7.23, 7.234], [6.358, 0.833, 6.381], [8.821, 0.591, 11.116], [8.28, 4.0, 5.551], [10.03, 7.358, 5.838], [0.396, 3.266, 5.453], [7.738, 0.859, 7.28], [6.002, 2.014, 9.783], [0.888, 8.255, 5.712], [6.811, 3.658, 6.143], [9.935, 7.155, 10.384], [2.203, 9.972, 11.075], [4.859, 0.7, 7.097], [0.059, 4.382, 9.014], [1.994, 7.387, 11.739], [9.357, 1.915, 11.914], [3.263, 0.778, 7.531], [5.832, 3.401, 9.002], [3.645, 4.874, 10.76], [3.914, 7.117, 8.577], [10.159, 9.804, 7.415], [5.924, 1.348, 11.26], [6.037, 6.415, 6.592], [4.265, 3.652, 8.558], [4.747, 1.558, 15.009], [4.633, 0.392, 11.288], [1.607, 3.844, 9.113], [5.195, 5.607, 10.769], [0.844, 1.93, 6.258], [7.196, 6.24, 7.751], [6.655, 10.052, 5.4], [10.175, 5.834, 5.271], [0.402, 2.843, 19.543], [0.062, 5.846, 9.693], [2.39, 1.992, 6.821], [0.418, 8.375, 10.021], [3.128, 0.762, 10.755], [7.415, 8.677, 5.794], [7.233, 0.425, 11.412], [9.674, 3.443, 9.962], [3.179, 0.951, 9.131], [9.21, 0.554, 7.927], [8.287, 7.394, 8.169], [0.708, 3.189, 16.493], [6.299, 2.237, 5.536], [8.869, 8.301, 5.15], [1.966, 8.482, 10.522], [10.222, 1.77, 7.457], [6.201, 4.569, 10.048], [0.43, 4.154, 12.298], [9.642, 3.487, 11.586], [7.6, 8.695, 7.436], [9.106, 0.508, 9.535], [2.43, 9.941, 7.061], [8.754, 7.334, 15.366], [6.336, 10.419, 20.079], [2.014, 7.658, 16.163], [4.601, 8.742, 17.316], [6.263, 9.002, 23.839], [5.873, 3.071, 14.298], [9.441, 8.61, 16.035], [2.765, 9.004, 23.841], [4.316, 0.897, 17.632], [1.29, 9.609, 17.95], [3.204, 1.912, 16.276], [9.934, 5.78, 20.278], [4.51, 6.599, 21.836], [9.596, 3.059, 16.295], [0.491, 8.674, 13.997], [4.508, 2.601, 23.413], [9.761, 6.563, 23.798], [1.012, 9.324, 22.028], [2.762, 3.75, 23.85], [7.138, 4.725, 14.492], [6.259, 1.308, 23.784], [4.777, 6.602, 15.424], [2.762, 10.439, 22.307], [1.004, 1.353, 21.828], [6.264, 10.439, 22.311], [4.508, 1.348, 21.827], [7.076, 2.634, 16.088], [9.763, 10.443, 22.314], [9.763, 9.006, 23.845], [6.2, 5.293, 20.159], [4.513, 9.322, 22.022], [8.012, 1.352, 21.831], [4.513, 7.855, 23.417], [0.909, 4.683, 19.287], [7.968, 9.687, 19.056], [1.009, 2.601, 23.418], [0.986, 9.527, 15.845], [6.256, 3.75, 23.84], [2.748, 8.124, 17.856], [7.911, 6.218, 19.566], [0.716, 0.911, 19.205], [8.014, 7.855, 23.418], [3.737, 3.766, 17.11], [6.26, 5.19, 22.317], [2.76, 5.19, 22.323], [4.587, 4.544, 19.003], [1.324, 1.88, 17.339], [1.012, 7.857, 23.423], [9.76, 1.311, 23.788], [1.547, 7.084, 19.129], [2.67, 0.274, 20.041], [8.749, 4.992, 18.236], [9.762, 5.193, 22.324], [8.015, 6.601, 21.836], [0.267, 7.91, 20.264], [9.986, 10.019, 20.228], [5.025, 2.737, 19.493], [8.012, 4.075, 22.03], [8.016, 9.324, 22.025], [2.765, 4.766, 20.025], [2.762, 6.562, 23.794], [9.122, 7.937, 19.22], [2.758, 1.308, 23.778], [1.011, 4.077, 22.036], [6.265, 6.56, 23.788], [8.511, 1.149, 16.36], [7.646, 6.669, 16.325], [4.507, 4.072, 22.025], [8.01, 2.604, 23.418], [9.759, 3.752, 23.85], [4.596, 0.9, 19.628], [2.634, 0.042, 15.588], [1.008, 6.604, 21.84], [5.909, 2.456, 12.45], [9.334, 0.681, 18.17], [3.289, 5.401, 15.775], [7.158, 10.318, 17.339], [7.484, 0.217, 14.771], [0.787, 6.837, 13.268], [7.736, 5.926, 12.964], [6.806, 7.791, 18.781], [9.599, 6.137, 14.658], [8.362, 4.368, 12.042], [5.451, 10.286, 16.004], [1.712, 3.079, 15.191], [1.063, 4.595, 17.263], [5.719, 7.002, 17.156], [6.153, 5.008, 17.568], [3.854, 6.3, 17.899], [7.889, 4.503, 16.53], [4.19, 4.084, 14.361], [2.084, 5.64, 14.139], [9.028, 9.728, 13.89], [10.085, 0.474, 15.212], [7.941, 7.921, 14.019], [2.419, 3.659, 12.902]]}, "structure_after_r2SCAN": {"cell_angstrom": [10.5, 10.5, 29.0], "elements": "Si O O Si O O Si O O O O O O O O O O O Si Si O Si O O O O Si Si O O Si O O Si Si O Si O Si Si O O O O Si Si O O O O O O O Si Si O O O Si Si Si O O Si O O O Si O O O Si O O O O Hf O O O O Hf O O O O Hf O O O O O O Hf O Hf O O Hf O O O O Hf Hf Hf Hf Hf O Hf Hf Hf Hf O Hf Hf Hf O Hf O O O O Hf O Hf O O O O O O O O O O Hf O O Hf O Hf O O O O Zr O O Zr Zr O O O Gd O O Zr O O Zr O O Zr O O Gd", "tags": "00100110100011011001000010011011101100100111100001101101110010010111010111121121111211222212122221221222112121112122112211122111221212221122211211111111111111111111111", "positions_angstrom": [[9.808, 4.388, 5.946], [6.827, 3.411, 7.739], [9.531, 6.814, 11.972], [0.954, 9.727, 6.393], [6.502, 7.398, 5.397], [4.976, 6.81, 9.782], [3.052, 4.525, 9.175], [2.878, 5.903, 8.301], [8.44, 7.518, 9.747], [0.759, 0.532, 5.407], [5.803, 4.938, 5.949], [9.678, 7.114, 7.401], [5.885, 5.959, 12.161], [2.646, 1.865, 11.504], [9.866, 4.404, 7.56], [2.972, 8.262, 9.218], [9.476, 9.767, 11.912], [4.779, 7.23, 7.234], [6.358, 0.833, 6.381], [8.9, 0.543, 11.121], [8.28, 4.0, 5.551], [10.03, 7.358, 5.838], [0.396, 3.266, 5.453], [7.738, 0.859, 7.28], [5.984, 1.957, 9.714], [0.888, 8.255, 5.712], [6.811, 3.658, 6.143], [9.879, 7.14, 10.406], [2.281, 9.788, 11.15], [4.859, 0.7, 7.097], [0.049, 4.365, 9.01], [2.001, 7.128, 11.601], [9.541, 1.827, 11.918], [3.263, 0.778, 7.531], [5.829, 3.377, 8.992], [3.65, 4.812, 10.753], [3.914, 7.117, 8.577], [10.159, 9.804, 7.415], [5.951, 1.265, 11.174], [6.037, 6.415, 6.592], [4.265, 3.652, 8.558], [4.88, 1.242, 14.835], [4.704, 0.247, 11.204], [1.602, 3.854, 9.097], [5.183, 5.557, 10.773], [0.844, 1.93, 6.258], [7.196, 6.24, 7.751], [6.655, 10.052, 5.4], [10.175, 5.834, 5.271], [0.612, 2.344, 19.341], [-0.024, 5.811, 9.718], [2.39, 1.992, 6.821], [0.406, 8.325, 10.037], [3.167, 0.578, 10.734], [7.415, 8.677, 5.794], [7.308, 0.443, 11.384], [9.73, 3.373, 9.963], [3.168, 0.849, 9.13], [9.21, 0.554, 7.927], [8.287, 7.394, 8.169], [0.844, 2.754, 16.322], [6.299, 2.237, 5.536], [8.869, 8.301, 5.15], [1.964, 8.346, 10.515], [10.222, 1.77, 7.457], [6.204, 4.525, 10.059], [0.53, 4.165, 12.266], [9.74, 3.411, 11.584], [7.6, 8.695, 7.436], [9.138, 0.494, 9.532], [2.43, 9.941, 7.061], [8.982, 6.923, 15.42], [6.524, 9.966, 19.862], [2.322, 7.296, 16.102], [4.813, 8.407, 17.337], [6.443, 8.482, 23.6], [5.981, 2.807, 14.239], [9.752, 8.164, 16.042], [2.945, 8.485, 23.602], [4.483, 0.531, 17.428], [1.48, 9.236, 17.739], [3.373, 1.557, 16.125], [10.111, 5.302, 20.062], [4.689, 6.079, 21.598], [9.741, 2.597, 16.105], [0.646, 8.231, 13.878], [4.688, 2.082, 23.174], [9.941, 6.043, 23.559], [1.191, 8.804, 21.789], [2.941, 3.23, 23.611], [7.198, 4.46, 14.463], [6.439, 0.789, 23.545], [5.019, 6.433, 15.344], [2.942, 9.919, 22.068], [1.184, 0.834, 21.589], [6.443, 9.92, 22.072], [4.687, 0.829, 21.588], [7.229, 2.207, 15.91], [9.943, 9.924, 22.075], [9.943, 8.487, 23.606], [6.385, 4.808, 19.95], [4.692, 8.802, 21.783], [8.192, 0.833, 21.592], [4.693, 7.336, 23.178], [1.074, 4.182, 19.122], [8.15, 9.211, 18.859], [1.189, 2.082, 23.179], [1.244, 9.1, 15.663], [6.436, 3.23, 23.601], [2.97, 7.809, 17.832], [8.101, 5.738, 19.41], [0.864, 0.412, 18.975], [8.194, 7.336, 23.179], [3.844, 3.413, 16.978], [6.44, 4.67, 22.078], [2.94, 4.671, 22.084], [4.75, 4.093, 18.816], [1.488, 1.437, 17.137], [1.192, 7.338, 23.184], [9.939, 0.791, 23.549], [1.739, 6.679, 18.974], [2.887, -0.305, 19.816], [8.833, 4.343, 18.195], [9.941, 4.673, 22.085], [8.195, 6.082, 21.596], [0.414, 7.41, 20.078], [10.159, 9.514, 20.008], [5.116, 2.277, 19.299], [8.192, 3.556, 21.792], [8.196, 8.804, 21.786], [2.929, 4.309, 19.828], [2.942, 6.043, 23.555], [9.302, 7.436, 18.994], [2.937, 0.788, 23.54], [1.191, 3.557, 21.797], [6.445, 6.04, 23.549], [8.66, 0.696, 16.187], [7.947, 6.239, 16.446], [4.687, 3.553, 21.786], [8.19, 2.084, 23.178], [9.939, 3.233, 23.611], [4.786, 0.414, 19.415], [2.891, -0.37, 15.422], [1.187, 6.084, 21.601], [5.862, 2.377, 12.354], [9.495, 0.239, 17.993], [3.505, 5.233, 15.706], [7.334, 9.813, 17.134], [7.689, -0.201, 14.603], [0.851, 6.367, 13.106], [7.706, 5.741, 12.987], [6.967, 7.375, 18.767], [9.746, 5.757, 14.573], [8.424, 4.221, 12.05], [5.537, 9.845, 15.759], [1.833, 2.677, 15.012], [1.156, 4.149, 17.13], [5.934, 6.654, 17.132], [6.253, 4.59, 17.358], [4.058, 5.953, 17.799], [8.049, 4.045, 16.443], [4.343, 3.854, 14.342], [2.263, 5.422, 14.091], [9.228, 9.273, 13.771], [10.267, -0.002, 15.092], [8.026, 7.548, 14.17], [2.573, 3.419, 12.906]]}, "run_times": ["melt and quench of 2 cells with the learned potential PET-MAD, 64 runs (167 atoms): 2,199 to 8,080 s each on 4 vCPUs (AMD EPYC, Intel Xeon).", "r²SCAN relaxation in VASP, 128 runs (167 atoms): 835 to 5,429 s each on 16 vCPUs (AMD EPYC, Intel Xeon).", "HSE06 single point in VASP, 4 runs (167 atoms): 1,705 to 3,071 s each on 16 vCPUs (AMD EPYC, Intel Xeon)."]}